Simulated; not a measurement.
{"material": "amorphous SiO₂/largely crystalline HfO₂ with an oxide layer of 75% Sn and 25% Ti", "family": "dipole layers between amorphous silica and largely crystalline hafnia", "design": {"dopant": "Ti", "codopant": "Sn", "share": 75}, "added_cations_1e14_per_cm2": {"Sn": 5.44, "Ti": 1.81}, "method": "Learned potentials made this structure. NEP89 quenched the two films, and PET-MAD relaxed them, and then, with every mass set to 25 u, melted the middle of the stack at 5000 K, held it at 3200 K for 4.5 ps, cooled it to 1400 K in 9 ps and then to 100 K, and relaxed it. r²SCAN at 500 eV (PAW, Γ point, dipole correction) then relaxed it for up to 12 steps, towards 0.12 eV/Å. Atoms tagged 0 stayed where the potentials put them, and those tagged 2 moved as one body. The undoped stacks' and crystalline oxides' values were calculated beforehand in the DFT code, with the same PAW files. A threshold shift is the vacuum step of a blank, which is the same stack with a layer of HfO₂, less this stack's.", "check_against_measurements": "This method missed its check: for six elements, differences between mean shifts were 0.32 V off, where 0.25 was allowed and predicting no change gives 0.44. That supports a large change's direction, and not its size. The other quantities are unchecked. No measured shift was compared for Sn. Measured with Ti alone, in other stacks: about +0.25 V for 1 nm of its oxide (Maeng et al., Applied Physics Letters 96, 082905, 2010).", "limits": "There is no silicon channel, gate metal or fixed charge, and the layer was put at the interface by hand. The potentials have no explicit long-range electrostatics. PET-MAD's energies favour large dipoles more than r²SCAN's do, so it probably exaggerates differences between layers. The slab's free faces can set its gap. The melt's height is fixed by an assumed volume for each oxide, which the added thickness mostly repeats.", "note": "This is one small glass. Its step scatters from glass to glass by 0.6 to 1.2 V, depending on the layer, so only the mean of many is a prediction. A state's shares are as the DFT code divides it among the atoms, and another division would give other shares.", "zero_of_the_shifts": "The blank only adds HfO₂ to HfO₂, which should shift nothing, yet its vacuum step lies 0.26 ± 0.05 V from that of the stack with no layer, for an unknown cause. So the zero of these shifts is unsure by about that much, and those from the blank were mostly more negative than the measured ones. This layer's mean shift is negative from the blank and positive from the stack with no layer, so the calculation doesn't show which way it moves a threshold.", "threshold_shift_of_all_cells_V": {"mean": -0.177, "standard_error": 0.064, "cells": 120, "mean_from_the_stack_with_no_layer": 0.059}, "r2SCAN": {"vacuum_step_hafnia_less_silica_eV": -2.66, "slab_gap_eV": 2.991, "highest_filled_state_shares": {"O": 0.97, "Si": 0.03, "Hf": 0.0, "Sn": 0.0, "Ti": 0.0}, "lowest_empty_state_shares": {"O": 0.22, "Si": 0.0, "Hf": 0.02, "Sn": 0.03, "Ti": 0.73}, "threshold_shift_V": 0.958, "largest_force_left_eV_per_angstrom": 0.061, "dopants": {"Sn": {"effective_coordination_number": 5.09, "oxygen_bond_angstrom": 2.027, "share_of_its_oxygens_on_Si": 0.38, "share_of_its_oxygens_on_Hf": 0.66}, "Ti": {"effective_coordination_number": 3.84, "oxygen_bond_angstrom": 1.859, "share_of_its_oxygens_on_Si": 0.22, "share_of_its_oxygens_on_Hf": 0.67}}, "Si_O_Si_bridges": 40, "oxygens_on_one_Si": 16, "O_O_bonds": 0}, "structure_from_the_learned_potentials": {"cell_angstrom": [10.5, 10.5, 29.0], "elements": "O O O O O Si Si Si Si O Si Si O O O O O O O O Si Si O O Si Si O O O O Si O O Si Si O O Si O O Si Si Si Si O Si O O O O O O Si Si O O O Si O O O O O Si O O O O O Si O O Hf O Hf Hf Hf Hf O O O O O O O O O O O Hf O O O O O O O O O O O O O O Hf Hf Hf O O O O O Hf Hf Hf O O O O O Hf Hf Hf Hf Hf Hf O Hf O Hf Hf O O O O O Hf Hf O O Hf O O O Sn O O O O Ti Ti O O O Sn O Sn O O O O Sn O O O O Sn Sn", "tags": "011010011110010011100101011000111100001111111011100001110000000000111001221111211121211221222121121212211212212121211212122122221122111121222112111111111111111111111111", "positions_angstrom": [[1.5, 6.109, 8.526], [0.026, 2.272, 11.288], [10.337, 7.514, 16.53], [9.453, 1.032, 5.2], [7.563, 2.925, 15.284], [4.208, 8.184, 6.205], [9.647, 2.476, 5.994], [8.199, 6.404, 11.625], [9.165, 2.93, 15.111], [1.334, 5.202, 13.204], [8.306, 4.728, 9.277], [3.072, 6.487, 8.393], [7.533, 4.379, 7.896], [1.399, 0.933, 14.949], [8.498, 3.562, 5.581], [2.8, 2.696, 7.519], [2.124, 1.513, 9.761], [3.303, 3.782, 14.008], [4.949, 3.159, 16.392], [9.347, 2.106, 7.558], [7.524, 4.675, 6.309], [10.425, 0.337, 14.774], [7.769, 8.031, 7.638], [0.876, 10.345, 11.444], [6.704, 9.218, 7.668], [0.057, 6.668, 8.831], [8.641, 7.963, 11.866], [3.265, 4.152, 5.434], [8.193, 6.123, 5.925], [9.105, 8.671, 5.398], [1.382, 1.334, 11.199], [2.526, 1.862, 12.285], [9.045, 0.766, 9.733], [6.366, 1.332, 12.231], [9.963, 10.041, 5.711], [0.976, 9.902, 5.191], [5.645, 8.907, 6.483], [2.952, 1.328, 8.383], [5.9, 0.573, 10.911], [7.013, 5.894, 12.59], [10.238, 5.402, 13.388], [2.751, 5.317, 13.951], [8.993, 2.042, 10.775], [3.683, 2.398, 13.265], [9.783, 5.259, 9.003], [2.338, 2.895, 5.962], [7.898, 1.78, 11.976], [3.61, 6.711, 9.929], [7.644, 5.933, 10.156], [3.351, 7.867, 7.558], [0.69, 3.065, 5.83], [9.98, 10.101, 7.333], [4.397, 5.188, 6.072], [4.996, 10.253, 9.837], [5.915, 9.157, 9.088], [9.636, 4.211, 14.27], [5.934, 4.643, 5.869], [2.359, 10.478, 5.807], [3.961, 5.355, 7.641], [3.424, 9.337, 5.385], [2.252, 0.192, 7.439], [2.692, 1.472, 5.212], [4.458, 0.77, 8.647], [8.807, 7.499, 6.531], [10.143, 7.243, 7.394], [4.354, 6.725, 5.458], [0.042, 7.778, 9.968], [9.524, 5.468, 11.938], [8.372, 3.338, 10.073], [9.003, 0.622, 8.115], [7.481, 0.161, 7.685], [9.896, 2.966, 16.552], [3.892, 4.938, 23.38], [5.042, 3.187, 23.805], [8.037, 8.246, 19.694], [7.98, 1.661, 19.717], [0.079, 6.734, 18.379], [3.648, 7.74, 11.593], [10.292, 3.197, 23.809], [4.037, 0.983, 17.874], [3.782, 3.34, 19.3], [1.449, 3.014, 20.13], [2.6, 3.195, 23.755], [0.99, 4.847, 18.313], [5.363, 4.939, 21.991], [5.2, 7.37, 15.78], [9.283, 6.526, 20.009], [5.362, 8.44, 21.988], [10.289, 10.196, 23.804], [5.592, 10.087, 18.388], [7.847, 10.194, 23.754], [7.889, 8.444, 21.797], [5.363, 1.442, 21.986], [4.24, 8.614, 17.982], [2.597, 10.192, 23.751], [7.09, 10.179, 20.014], [5.965, 0.071, 16.28], [2.641, 1.447, 21.796], [6.88, 8.392, 18.037], [2.64, 8.446, 21.791], [2.122, 7.228, 18.009], [5.039, 10.191, 23.801], [5.037, 6.689, 23.803], [7.604, 8.25, 15.191], [5.838, 9.206, 14.756], [1.228, 10.197, 22.278], [2.923, 0.577, 16.145], [7.89, 4.943, 21.799], [10.288, 6.693, 23.805], [3.957, 6.434, 19.838], [7.845, 6.697, 23.754], [8.493, 6.111, 17.758], [6.481, 3.191, 22.279], [2.881, 1.26, 19.586], [1.231, 3.197, 22.28], [6.605, 1.577, 18.277], [1.894, 9.503, 16.894], [7.892, 1.446, 21.798], [6.738, 6.762, 20.228], [7.849, 3.194, 23.756], [2.579, 5.037, 19.712], [3.89, 8.44, 23.377], [9.14, 8.444, 23.382], [7.825, 5.142, 19.632], [6.477, 6.69, 22.279], [9.143, 4.943, 23.383], [2.596, 6.696, 23.747], [3.895, 1.44, 23.38], [1.402, 6.759, 20.202], [0.202, 2.974, 18.35], [6.478, 10.192, 22.279], [0.112, 8.446, 21.992], [4.045, 1.43, 14.555], [9.66, 1.067, 18.852], [4.23, 10.157, 19.991], [6.394, 0.5, 13.681], [9.144, 1.446, 23.383], [3.089, 8.197, 19.661], [0.113, 1.449, 21.992], [2.641, 4.941, 21.794], [1.226, 6.695, 22.276], [9.045, 3.465, 19.402], [9.857, 8.691, 18.867], [0.111, 4.945, 21.99], [5.767, 6.342, 13.974], [3.76, 9.404, 15.246], [2.671, 6.145, 15.333], [9.942, 6.855, 14.035], [6.232, 5.132, 18.166], [9.475, 8.207, 15.164], [6.859, 6.496, 16.964], [1.585, 10.132, 19.833], [9.833, 10.157, 16.17], [3.879, 9.501, 10.714], [3.178, 7.804, 16.386], [6.861, 5.559, 15.455], [5.976, 1.847, 15.343], [3.967, 6.003, 13.042], [1.864, 7.857, 12.267], [9.508, 1.561, 14.295], [5.297, 8.19, 13.079], [0.075, 8.582, 11.795], [5.208, 2.487, 12.583], [1.575, 1.458, 17.842], [10.238, 9.485, 13.83], [6.63, 3.314, 20.133], [5.455, 3.266, 18.279], [0.353, 10.174, 18.012]]}, "structure_after_r2SCAN": {"cell_angstrom": [10.5, 10.5, 29.0], "elements": "O O O O O Si Si Si Si O Si Si O O O O O O O O Si Si O O Si Si O O O O Si O O Si Si O O Si O O Si Si Si Si O Si O O O O O O Si Si O O O Si O O O O O Si O O O O O Si O O Hf O Hf Hf Hf Hf O O O O O O O O O O O Hf O O O O O O O O O O O O O O Hf Hf Hf O O O O O Hf Hf Hf O O O O O Hf Hf Hf Hf Hf Hf O Hf O Hf Hf O O O O O Hf Hf O O Hf O O O Sn O O O O Ti Ti O O O Sn O Sn O O O O Sn O O O O Sn Sn", "tags": "011010011110010011100101011000111100001111111011100001110000000000111001221111211121211221222121121212211212212121211212122122221122111121222112111111111111111111111111", "positions_angstrom": [[1.5, 6.109, 8.526], [-0.002, 2.217, 11.297], [10.178, 7.244, 16.445], [9.453, 1.032, 5.2], [7.452, 2.632, 15.129], [4.208, 8.184, 6.205], [9.647, 2.476, 5.994], [8.191, 6.287, 11.582], [9.046, 2.59, 14.899], [1.279, 4.9, 13.038], [8.311, 4.68, 9.265], [3.072, 6.487, 8.393], [7.533, 4.379, 7.896], [1.251, 0.649, 14.834], [8.498, 3.562, 5.581], [2.8, 2.696, 7.519], [2.078, 1.461, 9.739], [3.29, 3.585, 13.972], [4.828, 2.812, 16.279], [9.347, 2.106, 7.558], [7.524, 4.675, 6.309], [10.296, 0.008, 14.677], [7.769, 8.031, 7.638], [0.803, 10.272, 11.434], [6.704, 9.218, 7.668], [0.037, 6.611, 8.799], [8.631, 7.822, 11.91], [3.265, 4.152, 5.434], [8.193, 6.123, 5.925], [9.105, 8.671, 5.398], [1.332, 1.252, 11.161], [2.498, 1.726, 12.236], [9.046, 0.729, 9.732], [6.359, 1.187, 12.201], [9.963, 10.041, 5.711], [0.976, 9.902, 5.191], [5.645, 8.907, 6.483], [2.952, 1.328, 8.383], [5.872, 0.489, 10.872], [7.064, 5.684, 12.57], [10.182, 5.065, 13.224], [2.671, 5.08, 13.807], [8.967, 1.996, 10.772], [3.654, 2.207, 13.22], [9.792, 5.189, 8.967], [2.338, 2.895, 5.962], [7.868, 1.69, 11.959], [3.623, 6.656, 9.921], [7.625, 5.9, 10.105], [3.351, 7.867, 7.558], [0.69, 3.065, 5.83], [9.98, 10.101, 7.333], [4.397, 5.188, 6.072], [4.952, 10.196, 9.801], [5.891, 9.114, 9.069], [9.555, 3.789, 13.964], [5.934, 4.643, 5.869], [2.359, 10.478, 5.807], [3.961, 5.355, 7.641], [3.424, 9.337, 5.385], [2.252, 0.192, 7.439], [2.692, 1.472, 5.212], [4.458, 0.77, 8.647], [8.807, 7.499, 6.531], [10.143, 7.243, 7.394], [4.354, 6.725, 5.458], [-0.046, 7.723, 9.933], [9.52, 5.327, 11.781], [8.346, 3.298, 10.083], [9.003, 0.622, 8.115], [7.481, 0.161, 7.685], [9.8, 2.657, 16.331], [3.677, 4.528, 23.193], [4.827, 2.777, 23.618], [7.851, 7.829, 19.509], [7.83, 1.251, 19.537], [-0.093, 6.347, 18.23], [3.593, 7.685, 11.552], [10.077, 2.786, 23.622], [3.894, 0.627, 17.73], [3.605, 2.938, 19.159], [1.25, 2.625, 19.952], [2.385, 2.784, 23.569], [0.812, 4.464, 18.136], [5.147, 4.528, 21.804], [5.073, 7.066, 15.6], [9.106, 6.115, 19.863], [5.146, 8.03, 21.801], [10.073, 9.786, 23.617], [5.433, 9.708, 18.23], [7.632, 9.784, 23.567], [7.674, 8.034, 21.61], [5.148, 1.031, 21.799], [4.072, 8.235, 17.83], [2.382, 9.781, 23.564], [6.915, 9.776, 19.828], [5.858, -0.261, 16.154], [2.426, 1.036, 21.609], [6.69, 8.006, 17.855], [2.424, 8.035, 21.605], [1.951, 6.884, 17.839], [4.824, 9.78, 23.614], [4.822, 6.278, 23.616], [7.479, 7.913, 15.024], [5.756, 8.914, 14.621], [1.012, 9.786, 22.091], [2.788, 0.268, 15.982], [7.675, 4.532, 21.612], [10.073, 6.283, 23.618], [3.765, 6.027, 19.679], [7.63, 6.287, 23.567], [8.31, 5.786, 17.621], [6.266, 2.78, 22.092], [2.704, 0.87, 19.421], [1.016, 2.787, 22.093], [6.467, 1.198, 18.105], [1.756, 9.17, 16.702], [7.677, 1.036, 21.611], [6.548, 6.353, 20.043], [7.634, 2.784, 23.569], [2.391, 4.631, 19.535], [3.675, 8.029, 23.19], [8.925, 8.033, 23.195], [7.653, 4.74, 19.461], [6.262, 6.28, 22.093], [8.928, 4.533, 23.196], [2.381, 6.285, 23.56], [3.68, 1.03, 23.193], [1.216, 6.35, 20.019], [0.028, 2.587, 18.152], [6.263, 9.782, 22.092], [-0.104, 8.035, 21.805], [3.944, 1.151, 14.45], [9.506, 0.678, 18.671], [4.062, 9.778, 19.838], [6.343, 0.242, 13.582], [8.929, 1.035, 23.196], [2.915, 7.793, 19.494], [-0.102, 1.039, 21.806], [2.426, 4.53, 21.607], [1.01, 6.284, 22.089], [8.852, 3.059, 19.186], [9.689, 8.313, 18.761], [-0.104, 4.534, 21.803], [5.679, 6.072, 13.814], [3.649, 9.105, 15.086], [2.506, 5.885, 15.193], [9.837, 6.415, 14.046], [6.073, 4.729, 18.007], [9.347, 7.844, 15.016], [6.665, 6.123, 16.823], [1.413, 9.729, 19.649], [9.677, 9.837, 16.054], [3.82, 9.445, 10.671], [3.02, 7.516, 16.219], [6.66, 5.19, 15.322], [5.885, 1.531, 15.239], [3.87, 5.801, 12.913], [1.802, 7.728, 12.247], [9.33, 1.169, 14.158], [5.26, 7.947, 12.913], [0.046, 8.482, 11.734], [5.212, 2.329, 12.63], [1.421, 1.08, 17.684], [10.188, 9.142, 13.757], [6.441, 2.904, 19.964], [5.29, 2.869, 18.158], [0.196, 9.761, 17.851]]}, "run_times": ["melt and quench of 2 cells with the learned potential PET-MAD, 64 runs (168 atoms): 2,033 to 5,583 s each on 4 vCPUs (AMD EPYC, Intel Xeon).", "r²SCAN relaxation, 127 runs (168 atoms): 109 to 1,089 s each on 16 vCPUs (AMD EPYC, Intel Xeon).", "HSE06 single point, 3 runs (168 atoms): 490 to 1,494 s each on 16 vCPUs (AMD EPYC, Intel Xeon)."]}